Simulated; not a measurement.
{"formula": "TiS3", "space_group": "P2_1/m", "property": "Seebeck coefficient against doping and temperature", "of": {"carriers": "electrons"}, "method": {"name": "Boltzmann equation at a constant relaxation time, on HSE06's bands with spin–orbit coupling, as our own script fitted them to its levels and r²SCAN's", "program": "The DFT code and BoltzTraP2 26.3.1", "known_error": "In our tests on 16 doped crystals with gaps under 1 eV in r²SCAN, it missed 66 measured coefficients by 20 μV/K in the median, and nine in ten by under 70. Our checks add no k-points between the lines that a note describes, so a value can occasionally be off by several times what they show, above all where many bands cross near an edge, as in a supercell."}, "notes": ["Each mass is that of one parabolic band with as many electrons and the same conductivity or Seebeck coefficient. Those are of the electrons alone, and count the undoped crystal's own among them.", "While one sign of carrier conducts, the coefficient depends on how the relaxation time changes with energy, and not on its length. The second set of values has scattering in proportion to the density of states, which in doped crystals missed measurements by more, nearly always falling short, and sometimes had the wrong sign.", "The highest power factor is sought among the dopings of 10¹⁷ to 10²¹ per cm³ that give the coefficient the carriers' own sign, and leave the Fermi level within 0.5 eV of the gap.", "Doping only moves the Fermi level in the static crystal's bands, which is crude at 10²¹ per cm³. Phonon drag and polarons are left out, and whether the crystal can be so doped or so heated isn't calculated."], "caution": "Some of these results are doubtful; see the notes after them.", "structure": {"cell": {"a": 4.996, "b": 3.402, "c": 8.818, "beta": 97.44}, "sites": [["Ti", "2e", 0.2155, 0.25, 0.3476], ["S", "2e", 0.0293, 0.25, 0.822], ["S", "2e", 0.6227, 0.25, 0.8254], ["S", "2e", 0.7381, 0.25, 0.4498]], "relaxed_in": "r²SCAN+rVV10", "starting_structure": "a measured one from the Crystallography Open Database"}, "values": {"net_doping_per_cm3": [1e+18, 1e+19, 1e+20, 1e+21], "seebeck_coefficient_microvolt_per_K": {"300 K": [-513, -316, -138, -34], "600 K": [-602, -404, -213, -71], "900 K": [-600, -458, -264, -106]}, "seebeck_coefficient_with_scattering_by_density_of_states_microvolt_per_K": {"300 K": [-464, -269, -98, 3], "600 K": [-552, -355, -168, -22], "900 K": [-546, -404, -211, -47]}, "seebeck_coefficient_by_axis_microvolt_per_K": {"best conducting": {"300 K": [-516, -320, -142, -38], "600 K": [-608, -410, -220, -77], "900 K": [-633, -465, -272, -111]}, "second": {"300 K": [-507, -311, -133, -9], "600 K": [-589, -392, -199, -36], "900 K": [-453, -434, -240, -77]}, "third": {"300 K": [-498, -301, -110, -35], "600 K": [-561, -363, -168, -70], "900 K": [-599, -414, -221, -103]}}, "conductivity_over_relaxation_time_1e18_per_ohm_m_s": {"300 K": [0.034, 0.34, 3.3, 26], "600 K": [0.032, 0.32, 3.1, 25], "900 K": [0.032, 0.3, 2.9, 24]}, "conductivity_over_relaxation_time_by_axis_1e18_per_ohm_m_s": {"best conducting": {"300 K": [0.075, 0.75, 7.4, 65], "600 K": [0.073, 0.73, 7.2, 64], "900 K": [0.073, 0.7, 6.9, 62]}, "second": {"300 K": [0.019, 0.19, 1.8, 10], "600 K": [0.017, 0.17, 1.6, 9.5], "900 K": [0.016, 0.14, 1.4, 8.8]}, "third": {"300 K": [0.0088, 0.087, 0.78, 2.3], "600 K": [0.0065, 0.064, 0.57, 2.5], "900 K": [0.0051, 0.049, 0.44, 2.6]}}, "undoped_seebeck_coefficient_microvolt_per_K": {"600 K": 87, "900 K": 60}, "undoped_seebeck_coefficient_with_scattering_by_density_of_states_microvolt_per_K": {"600 K": 99, "900 K": 82}, "undoped_seebeck_coefficient_by_axis_microvolt_per_K": {"best conducting": {"600 K": -378, "900 K": -200}, "second": {"600 K": 696, "900 K": 478}, "third": {"600 K": -782, "900 K": -474}}, "undoped_conductivity_over_relaxation_time_1e18_per_ohm_m_s": {"600 K": 0.0002, "900 K": 0.011}, "undoped_conductivity_over_relaxation_time_by_axis_1e18_per_ohm_m_s": {"best conducting": {"600 K": 0.00032, "900 K": 0.02}, "second": {"600 K": 0.00027, "900 K": 0.014}, "third": {"600 K": 2.2e-05, "900 K": 0.0011}}, "undoped_carriers_of_each_sign_per_cm3": {"600 K": 2900000000000000.0, "900 K": 1.8e+17}, "fermi_level_above_the_conduction_band_bottom_eV": {"300 K": [-0.09, -0.03, 0.06, 0.29], "600 K": [-0.23, -0.11, 0.02, 0.27], "900 K": [-0.4, -0.22, -0.03, 0.25]}, "conductivity_mass_in_electron_masses": {"300 K": [0.82, 0.82, 0.85, 1.1], "600 K": [0.88, 0.88, 0.91, 1.1], "900 K": [0.95, 0.96, 0.97, 1.2]}, "seebeck_mass_in_electron_masses": {"300 K": [1.2, 1.2, 1.2, 1.1], "600 K": [1.2, 1.2, 1.2, 1.2], "900 K": [1.2, 1.2, 1.2, 1.3]}, "highest_power_factor_over_relaxation_time_1e10_W_per_m_K2_s": {"300 K": 6.4, "600 K": 16, "900 K": 28}, "doping_at_that_power_factor_per_cm3": {"300 K": 1e+20, "600 K": 2e+20, "900 K": 6e+20}, "seebeck_coefficient_at_that_power_factor_microvolt_per_K": {"300 K": -133, "600 K": -147, "900 K": -132}, "gap_of_these_bands_eV": 1.08}, "ground_state": {"method": "r²SCAN+rVV10", "program": "dft", "energy_above_hull_meV_per_atom": 0, "magnetic_order": "none"}, "notes_on_the_results": {"notes": ["The bands are r²SCAN's, corrected by a fit to HSE06's own levels at 66 k-points. Near the edges the fit misses a point that is left out of it by about 4 meV, on average.", "The bands have a gap of 1.08 eV, against a gap of 0.49 eV in r²SCAN with spin–orbit coupling.", "Within 0.3 eV of their bottom, the conduction bands have minima at the zone-boundary point k = (0, 0, 0.5) (one valley). Here k is in the reciprocal axes of the conventional cell. Valleys with a barrier of under 15 meV between them count as one. Where two bands cross, the interpolation can make the crossing look like a valley.", "The sums count the calculated bands' states within 1.2 eV of the band edges, with BoltzTraP2's limit on the Fermi function's argument (fd._FD_XMAX) set to 60. For the second set, our script finds the mean squared velocity at each energy in bins of 0.005 meV, on up to eight randomly shifted k-meshes.", "BoltzTraP2 interpolated the bands from 638 k-points that symmetry leaves distinct, and misses further points near the edges by about 1 meV. The crystal's lattice planes lie up to 8.7 Å apart, so each k-point near a band edge was put on a line of 12 across the zone, at right angles to those planes. As a check, the sums were repeated with lines of half as many, and with a Fourier series that is smoother from one line to the next, each time with other random shifts. That changes the given tables of Seebeck coefficients and conductivities by 3% or less, with a coefficient's size taken as at least 86 μV/K and at most 500.", "The undoped crystal's own electrons and holes change the coefficient by 10 μV/K or more up to 10¹⁸ per cm³ at 900 K, and the second set's often at heavier doping and lower temperature too. Those values hang on the gap, and on giving electrons and holes the same relaxation time.", "The undoped values hang on the gap, and the coefficient above all on the assumption that electrons and holes have the same relaxation time. At 600 K they hold only for a perfect crystal, since a real one's defects can outnumber so few carriers. At 300 K so few carriers cross the gap that they aren't given.", "The values without an axis are for grains of all orientations side by side. In so low a symmetry the axes are the conductivity's principal ones, which are found anew at each doping and temperature. It can conduct under 5% as well along the third as it does at best, so the coefficient there is of little use, and a few carriers of the other sign can set it.", "The remaining notes are on the crystal's structure and ground state.", "Learned potentials relaxed some other structures of this formula and put them higher, and DFT didn't calculate them, so one may still be lower.", "In r²SCAN+rVV10, a gap as narrow as this crystal's is often half the real one, or less."]}, "run_times": {"this_property": ["r²SCAN single point, 2 runs (8 atoms): 7 s (72 k-points) and 28 s (288 k-points) on 4 vCPUs (Intel Xeon).", "r²SCAN single point with band energies (8 atoms, 150 k-points, bands at 244 k-points): 8 s on 16 vCPUs (AMD EPYC).", "r²SCAN single point with band energies, 2 runs (8 atoms, 150 k-points): 9 s (bands at 11 k-points) and 10 s (bands at 22 k-points) on 4 vCPUs.", "r²SCAN+SOC single point with band energies, 7 runs (8 atoms, 126 k-points): from 13 s (bands at 18 k-points) to 52 s (bands at 200 k-points) on 16 vCPUs, summing to 4.3 min.", "Gaussian-process model of a hybrid's correction to the bands, 3 runs: 2 to 3 s each on 4 vCPUs (AMD EPYC), summing to 7 s.", "HSE06+SOC single point with band energies, 2 runs (8 atoms, 40 k-points, light settings): 4.5 min (bands at 20 k-points) and 9.0 min (bands at 28 k-points) on 16 vCPUs.", "BoltzTraP2, band interpolation and Boltzmann transport, 3 runs (8 atoms, 9 bands): from 12 s to 17 s (both of those: 638 irreducible k-points) on 4 vCPUs (Intel Xeon), summing to 43 s.", "BoltzTraP2, band interpolation and search for valleys (8 atoms, 9 bands, 413 irreducible k-points): 5 s on 4 vCPUs (Intel Xeon).", "Together these used 4.9 vCPU-hours."]}}